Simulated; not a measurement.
{"formula": "CsLi(NH2)2", "space_group": "P6_222", "property": "piezoelectric response", "method": {"name": "r²SCAN, from the Berry phases and stresses of strained cells, the Born charges and the vibrations at Γ, at 0 K", "program": "dft", "known_error": "In our tests of r²SCAN on three crystals like wurtzite, d₃₃ was 2 to 20% from the measured one, and a soft crystal's coefficients, or those whose electrons' and atoms' parts largely cancel, can be much further off."}, "notes": ["The H nuclei's zero-point motion is left out, and can change the response greatly where a hydrogen bond is short or a group of atoms turns easily.", "The coefficients are the independent ones of one domain, in Voigt's notation, with x along a and y in the plane of a and b. e is for a held strain, and d for a free crystal. Both change sign in the inverted crystal.", "The remaining notes are on the crystal's structure and ground state.", "The gap in r²SCAN is typically 20 to 30% too narrow, by our tests."], "caution": "Some of these results are doubtful; see the notes after them.", "structure": {"cell": {"a": 6.319, "c": 8.3}, "sites": [["Cs", "3c", 0.5, 0, 0], ["Li", "3b", 0, 0, 0.5], ["N", "6i", 0.1439, 0.2878, 0], ["H", "12k", 0.0957, 0.4039, 0.052]], "relaxed_in": "r²SCAN", "starting_structure": "a calculated one from the Materials Project"}, "values": {"largest_longitudinal_e_C_per_m2": 0.0, "largest_longitudinal_d_pC_per_N": 0.0, "largest_shear_d_pC_per_N": null, "size_of_hydrostatic_d_pC_per_N": 0.0, "largest_longitudinal_g_mV_m_per_N": 0.0, "largest_thickness_coupling_k2_percent": 0.0, "largest_shear_thickness_coupling_k2_percent": null, "largest_clamped_film_e31f_C_per_m2": 0.34, "largest_harvesting_figure_GPa": 1.2, "e_C_per_m2": {"e14": -0.34}, "d_pC_per_N": null, "elastic_constants_GPa": {"C11": 29.3, "C12": 13.6, "C13": 13.0, "C33": 53.0, "C44": 8.6}}, "ground_state": {"method": "r²SCAN", "program": "dft", "energy_above_hull_meV_per_atom": 0, "magnetic_order": "none"}, "notes_on_the_results": {"notes": ["Strain coefficient, for a free crystal, as calculated but too unsure to count: d₁₄ = −39.9 pC/N.", "Its symmetry allows a shear response alone, and no longitudinal one. Of e₁₄, +0.01 comes from the electrons with the atoms held, and −0.35 from the atoms' shifts, to which the vibration at 80 cm⁻¹ (61% N and 24% Cs, by kinetic energy) gives −0.33.", "A plate's most nearly longitudinal thickness vibration has a coupling k² of under 0.1%, however the plate is cut. A shear thickness vibration's k² is too unsure to count as a result, since a small error in the forces would change it by more than a quarter.", "In a film that its substrate holds in the plane, the transverse coefficient e₃₁,f, which is the charge on its faces for a stretch in the plane, is up to 0.34 C/m² in size, with the film's normal along any direction normal to c. With that normal, e₃₁,f is −0.34 C/m² for a stretch along (x, y, z) = (0.00, 0.71, 0.71) if the normal lies along x, against +0.34 for one across that. Of the −0.34, +0.01 comes from the electrons with the atoms held, and −0.35 from the atoms' shifts, to which the vibration at 80 cm⁻¹ (61% N and 24% Cs, by kinetic energy) gives −0.33. The harvesting figure e₃₁,f²/ε is up to 1.2 GPa, with the normal along any direction normal to c, where the film's relative permittivity is 11.5.", "The strain coefficients d are too unsure to count one by one, since together they would change by more than a quarter with C₁₁, C₂₂, … C₆₆ each 1 GPa stiffer and the vibrations stiffer by their likely error. Most of that change comes from the vibrations, the lowest of which is at 42 cm⁻¹. So stiffened, the largest shear coefficient would be 22.4 pC/N. The crystal isn't polar, so an equal pressure on all sides gives no polarisation.", "Those oversensitive figures came out as follows: the shear k² 3.2% and the largest shear coefficient 39.9 pC/N."]}, "run_times": {"this_property": ["r²SCAN DFPT Γ-point phonons, permittivity and Born charges with their ground state (24 atoms, 100 k-points, further k-points of its own for the field's response): 41 s on 16 vCPUs (AMD EPYC).", "r²SCAN single point with Berry-phase polarisation, 5 runs (24 atoms, 48 k-points): 10 to 17 s each on 4 vCPUs (AMD EPYC), summing to 61 s.", "Together these used 15 vCPU-minutes."]}}